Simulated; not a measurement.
{"formula": "K3GaS3", "space_group": "P2_1/c", "property": "lattice thermal conductivity", "of": {"temperature_K": 300}, "method": {"name": "the phonons' Boltzmann equation with three-phonon, four-phonon and isotope scattering, and wave-like tunnelling between branches, on forces from r²SCAN+rVV10", "program": "The DFT code, phono3py 4.13 and FourPhonon 1.3, with our own scripts for the force constants", "known_error": "In our tests near 300 K, some in PBEsol, crystals that were too anharmonic for this method or had imaginary modes came out at 0.3 to 4 times the measured value."}, "notes": ["The crystal is taken as perfectly ordered, and any mixing of its elements on one kind of site, as in a solid solution, would usually lower the conductivity, and greatly if their masses differ widely.", "An element's sites are numbered in the order in which the structure lists them.", "Wavevectors q are in the reciprocal axes of the conventional cell.", "The remaining notes are on the crystal's structure and ground state.", "The gap in r²SCAN+rVV10 is typically 20 to 30% too narrow, by our tests."], "caution": "Some of these results are doubtful; see the notes after them.", "structure": {"cell": {"a": 7.695, "b": 12.374, "c": 10.015, "beta": 127.35}, "sites": [["K", "4e", 0.1224, 0.1234, 0.4752], ["K", "4e", 0.1586, 0.093, 0.8909], ["K", "4e", 0.3625, 0.6864, 0.5746], ["Ga", "4e", 0.4359, 0.0618, 0.3357], ["S", "4e", 0.1535, 0.1786, 0.1894], ["S", "4e", 0.3448, 0.6075, 0.8767], ["S", "4e", 0.3725, 0.5504, 0.2652]], "relaxed_in": "r²SCAN+rVV10", "starting_structure": "a calculated one from the Materials Project"}, "values": {"conductivity_W_per_m_K": null}, "ground_state": {"method": "r²SCAN+rVV10", "program": "dft", "energy_above_hull_meV_per_atom": 0, "magnetic_order": "none"}, "notes_on_the_results": {"notes": ["The conductivity isn't settled, since at 300 K the calculated widths of its phonons are on average 10.8% of their frequencies, and we trust this perturbation theory only up to 8%. Without four-phonon scattering, whose calculated rates are unsure once they are so high, the mean width would be 7.1%. The fitted force constants give no imaginary phonon.", "The solution itself came to 0.43 W/(m K), as a mean over directions. That and the figures below may be far off, and count as no values. In our tests, crystals that were too anharmonic mostly came out at 0.4 to 0.9 times their measured conductivities, but CuI at 4 times. The force constants were fitted to the forces in 70 randomly displaced supercells, with Born charges found by perturbation theory with r²SCAN.", "By direction, the solution came to 0.47 W/(m K) along a, 0.33 along b and 0.45 along c, and its principal values are 0.33, 0.44 and 0.51. The lowest lies along b.", "The heat capacity is 1.43 MJ/(m³ K). In displacements as large as classical thermal motion's, the cubic forces are 24% of the harmonic ones. The strongest bonds set that figure, which says little of a loosely held atom. Over all the modes, most of which carry little heat, the phonons' widths are on average 10.8% of their frequencies, and would be 7.1% without four-phonon scattering. Four-phonon collisions make 29% of the scattering of those that carry the heat.", "Half of the heat is carried by phonons below 58 cm⁻¹, and nine tenths below 305, in a spectrum that reaches 386 and whose widest gap runs from 229 to 269. Half is carried by free paths of over 0.81 nm, in modes that hold 3.6% of the heat capacity. Half is carried by phonons that are faster than 1.2 km/s, and half by those that live longer than 0.76 ps. These medians follow whichever modes still carry the heat, so more scattering can raise them.", "By frequency, in steps of 50 cm⁻¹ from zero, the shares of the heat are 46, 20, 14, 5, 3, 2, 3 and 8%. By branch, counted from the lowest at each wavevector, the first 6 carry 7, 20, 4, 3, 2 and 7%, and the other 78 together 57%.", "These are the 8 modes with the largest shares of the heat on this mesh of 175 wavevectors, each with its number of equivalent wavevectors, its frequency, speed and lifetime, and their joint share: branch 2 at q = (1/7, 0, 0), ×2, 17 cm⁻¹, 2.0 km/s, 17 ps, 6.5%; branch 2 at q = (1/7, 1/5, −1/5), ×4, 18 cm⁻¹, 2.3 km/s, 3.9 ps, 3.0%; branch 2 at q = (1/7, 1/5, 0), ×4, 20 cm⁻¹, 2.0 km/s, 5.0 ps, 2.8%; branch 6 at q = (1/7, 1/5, 0), ×4, 41 cm⁻¹, 3.4 km/s, 1.4 ps, 2.4%; branch 2 at q = (1/7, 0, −1/5), ×2, 16 cm⁻¹, 2.2 km/s, 3.8 ps, 1.6%; branch 2 at q = (0, 1/5, 1/5), ×4, 23 cm⁻¹, 2.2 km/s, 2.2 ps, 1.6%; branch 1 at q = (1/7, 1/5, 0), ×4, 18 cm⁻¹, 2.4 km/s, 1.7 ps, 1.4%; branch 6 at q = (0, 0, 1/5), ×2, 36 cm⁻¹, 3.3 km/s, 1.2 ps, 1.2%. The modes nearest Γ also stand for the longer waves that the mesh misses, so their shares, and those of the lowest frequencies, depend on the mesh. The four-phonon rates are sampled at random, so the lifetime and share of a mode that is scattered mostly that way can be far off.", "It would be 17% higher without four-phonon scattering, the same with one isotope of each element, and the same by relaxation times, which treat every collision as resisting the flow. Tunnelling between modes gives 68% of it, or 0.29 W/(m K), which is left out of the shares of the heat above. Our own correction for the longest sound waves, which phono3py's mesh samples poorly, gives 4% of the conductivity. In grains of 100 nm, whose walls scatter every phonon, it is 0.42 W/(m K), or 98% as much. That includes 0.29 W/(m K) of tunnelling, which was calculated again with the walls' scattering added to the modes' widths. Of the heat in those grains, tunnelling aside, half is carried below 63 cm⁻¹ and nine tenths below 306, and the lowest three branches carry 29%. With tunnelling, the conductivity within such a grain is 0.46 W/(m K) along a, 0.33 along b and 0.44 along c. Tunnelling isn't calculated again for the mean values without four-phonon scattering and with one isotope of each element, but is held at 0.29 W/(m K).", "By the fitted force constants, the lowest optical mode at Γ is 28 cm⁻¹, with 67% of its kinetic energy on K (44% on K2 and 12% on K1) and 30% on S (21% on S1); and the lowest mode of the waves that double the cell, at q = (0, 1/2, 0), is 14 cm⁻¹, with 50% of its kinetic energy on K (24% on K2 and 13% on K3), 34% on S (17% on S1) and 16% on Ga. Under 40 cm⁻¹ the fit can be off by tens of cm⁻¹, and can hide a weak instability. A mode can be low because its atoms are heavy, so these shares needn't show which atom is held most loosely.", "At 300 K its phonons are strongly damped. Heat then also shifts their frequencies, which is left out, and can change the value by a third or more.", "A separate calculation of its harmonic spectrum, by frozen waves, found no imaginary mode at its own wavevectors."]}, "run_times": {"this_property": ["Drawing of randomly displaced supercells: 3 s on 4 vCPUs (AMD EPYC).", "r²SCAN+rVV10 single point, 74 runs: from 11 s (84 atoms, 4 k-points) to 75 s (140 atoms, 2×2×2 k-mesh) on 16 vCPUs, summing to 34 min.", "r²SCAN DFPT permittivity and Born charges with their ground state (28 atoms, 12 k-points, further k-points of its own for the field's response): 42 s on 16 vCPUs (AMD EPYC).", "phono3py and FourPhonon, phonon Boltzmann transport with three-phonon scattering and randomly sampled four-phonon processes, after a fit of force constants to given forces (28 atoms, 175 three-phonon q-points): 7.0 min on 16 vCPUs (Intel Xeon).", "Together these used 11 vCPU-hours."]}}